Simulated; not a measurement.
{"formula": "Ta6NbRu2", "space_group": "C2/m", "property": "plasma frequency and Fermi velocity", "method": {"name": "r²SCAN", "program": "The DFT code and BoltzTraP2 26.3.1", "known_error": "In our tests on 28 metals, its plasma frequencies missed the measured ones by 13% in the median and were mostly too high, most of all in the magnets Fe and FeSn, at 1.7 and 2.6 times the measured."}, "notes": ["BoltzTraP2 interpolated the bands from 7818 irreducible k-points. The sums over the Fermi surface are at 300 K, without spin–orbit coupling. The plasma frequency is Drude's, unscreened. All electrons are taken to have one mean free path λ, which isn't calculated. Correlations that make electrons heavier are left out."], "structure": {"cell": {"a": 10.268, "b": 3.212, "c": 9.731, "beta": 108.53}, "sites": [["Ta", "4i", 0.004, 0, 0.3312], ["Ta", "4i", 0.3299, 0, 0.1123], ["Ta", "4i", 0.3307, 0, 0.4389], ["Nb", "2a", 0, 0, 0], ["Ru", "4i", 0.3339, 0, 0.7788]], "relaxed_in": "r²SCAN", "starting_structure": "a calculated one from the Alexandria database"}, "values": {"plasma_frequency_eV": 4.95, "rms_fermi_velocity_1e5_m_per_s": 5.16, "resistivity_times_mean_free_path_1e-16_ohm_m2": 11.5, "lowest_plasma_frequency_eV": 4.61, "highest_plasma_frequency_eV": 5.49, "resistivity_times_mean_free_path_along_best_axis_1e-16_ohm_m2": 9.14, "resistivity_times_mean_free_path_along_worst_axis_1e-16_ohm_m2": 13.6}, "ground_state": {"method": "r²SCAN", "program": "dft", "energy_above_hull_meV_per_atom": 43, "magnetic_order": "none"}, "notes_on_the_results": {"notes": ["The plasma frequency is 5.49 eV along b, 4.70 at 13° from [101] and 4.61 at 9° from [10−1], with a root mean square of 4.95. On their own k-mesh, these sums have 0.60 states per eV and atom at the Fermi level.", "The resistivity times λ is 9.14 × 10⁻¹⁶ Ω m² along b, 12.9 at 8° from the normal to the ab plane and 13.6 at 8° from a, with a harmonic mean of 11.5."]}, "run_times": {"this_property": ["r²SCAN single point with band energies, 15 runs (9 atoms, 288 k-points): from 7 s (bands at 132 k-points) to 36 s (bands at 1,409 k-points) on 16 vCPUs (AMD EPYC), summing to 5.7 min.", "BoltzTraP2, band interpolation and Boltzmann transport, 4 runs (9 atoms): from 6 s (8 bands, 132 irreducible k-points) to 44 s (9 bands, 2,818 irreducible k-points) on 4 vCPUs (AMD EPYC), summing to 65 s.", "BoltzTraP2, band interpolation and Boltzmann transport (9 atoms, 9 bands, 7,818 irreducible k-points): 3.9 min on 32 vCPUs (AMD EPYC).", "Together these used 3.7 vCPU-hours."]}}